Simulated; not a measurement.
{"step": "Ni(tmeda)Cl2* → NiCl2* + tmeda*", "covered_by": "C2H5*, 9 in the cell, or 5.5 a nm²", "abbreviations": {"tmeda": "tetramethylethylenediamine, C6H16N2"}, "face": "NiAl(110)", "about": "Part of a network of reactions for the thermal atomic layer deposition of NiAl on itself. The slab was cut from the crystal at rev-vdW-DF2's lattice (a = 2.881 Å), and is 6.2 Å thick, with its lowest 50% of atoms held and Al and Ni outermost. In rev-vdW-DF2 it had the lowest surface energy of 8 endings of 5 low-index faces that aren't polar, each in its smallest cell, at chemical potentials midway between those of the film's equilibria with its two neighbouring solids. In rev-vdW-DF2's tests of this slab with Cl, CO and an adatom, a finer k-mesh than the energies' moved an energy of adsorption by up to 0.02 eV (1.2%), a wider cell (where the site was the same) by 0.01 eV (1.1%), and more held layers by 0.04 eV (2.9%), where the percentages are of those energies' mean size.", "method": "Plane-wave PAW DFT in our DFT code. rev-vdW-DF2 made the structures and vibrations, from starts that learned potentials proposed, and r²SCAN+rVV10, optB88-vdW and RPBE are single points on those structures. optB88-vdW is close kin to rev-vdW-DF2, so their agreement shows little. RPBE has no dispersion, so it binds large fragments too weakly, to the slab and to each other. A star marks what is adsorbed. Energies are electronic, with no zero-point energy unless they say so. PET-MAD ran with D3 dispersion. The slab is Al56Ni56, with its lowest 56 atoms held, in a cell of 1.64 nm² by 27.5 Å, with a dipole correction. Its k-mesh is 2×2 shifted for structures and 3×3 for energies, which are extrapolated from a Gaussian smearing of 0.2 eV. Each energy had a search for lower electronic states. rev-vdW-DF2's also tested for a magnet, and the other methods have spin only where it found one. In a bond or a structure the slab's atoms are marked (s) and the layer's (l), and z is from the slab's highest atom under the layer alone. Atoms count as bonded within 1.22 times the sum of their covalent radii plus 0.1 Å, and hollows of different stacking aren't told apart. Wavenumbers are with the slab held still, so by the reduced mass the stretch of a bond to one of its atoms is too low, by up to about half where that atom is much the lighter. The layer is held still too, so the stretch of a heavy atom's bond to one of its light atoms can be several times too low. The layer's copies are spectators, and whatever the equation names is added to them. Every structure has that same count, which stay whole on the slab but are arranged anew, and its energy is taken against the layer alone, as its own search arranged it, which needn't be the lowest way. What is added can squeeze the spectators into the rest of a small cell, which can cost more than on a wide face at this coverage. Only a metal atom that is added, bare or in a complex, may bond to spectators, and not if one of its ligands is their like. Any other bond to one counts as another species, and so as another step. Whether such a layer would form, or last at a process's temperature, isn't tested here. Each reactant and product is at its lowest found, in a cell of its own with the whole layer. But Ni(tmeda)Cl2* was sought by landing the free molecule, so a lower form may lie behind a barrier. A path may pass through such a form, and the values still count from the given one.", "the_layer_alone_in_rev-vdW-DF2": {"copies_by_their_bonds": {"C to 1 Al": 7, "C to 1 Al and 1 Ni": 2}}, "search": "The learned potential PET-MAD began 32 scans, tried tops in 32 further arrangements of the spectators, and refined the lowest. DFT tried 3 of its lowest paths, and a lower one may exist. Moves between sites, of the spectators too, are taken to be faster than the step.", "known_errors": ["Against 15 barriers of small molecules on Ru, Rh, Ir and NiAl, derived from measurements (three are those of functionals that match molecular beams, one of them RPBE), the mean absolute error was 0.41 eV (46% of the mean size) in rev-vdW-DF2, 0.50 (55%) in r²SCAN+rVV10, 0.35 (39%) in optB88-vdW and 0.16 (18%) in RPBE. On average rev-vdW-DF2 put the 7 from the gas 0.56 eV (77%) too low, the 5 splittings on the surface 0.29 eV (31%) too low and the 3 recombinations 0.28 eV (22%) too high. In rev-vdW-DF2, 29 differences between them of over 0.2 eV (0.87 on average) were 58% off, and 86% had the right sign. So rev-vdW-DF2 missed our pass mark (0.2 eV and 25%, with differences under 50% off and 85% right in sign). RPBE met it. Trends between faces are barely tested. No measured case had a halogen, a precursor or a large ligand, or was on Mo or a silicide.", "In all 26 whole reactions that were checked against tabulated enthalpies (of metal halides, carbonyls and RuO₄), all four methods put the way from the gaseous precursor to the film too far uphill, by a mean 1.6 to 1.9 eV a molecule (47% to 57% of the mean size). Their spread doesn't show this error, and how it's shared among the steps is unknown.", "That check is of clean faces. Among spectators only two values were checked, water's binding among O on Ru and CO's barrier to burning among O on Rh (with 0.44 of a layer, against the measured 0.5), and the mean absolute error was 0.18 eV (20% of the mean size) in rev-vdW-DF2, 0.33 (37%) in r²SCAN+rVV10, 0.18 (21%) in optB88-vdW and 0.27 (30%) in RPBE. These are too few for a pass.", "A lower arrangement may exist. A fragment that is no step's reactant has seldom had such a start.", "Of 161 random states and tops on covered faces, a search twice as long from another seed found one lower by over 0.1 eV for 29 (18%), by 1.12 eV at most, and only a higher one for 25. It found one for 1 of the 2 that had none.", "In 14 random cases with no spin in the narrower cells, VASP's r²SCAN+rVV10 gave the saddles' heights over their two ends within 0.008 eV of this program's on average (1.0% of their mean size), and 0.04 eV at worst."], "outcome": "The top is a saddle that was converged on DFT's forces, with a negative curvature along its mode. DFT relaxations from its two sides gave the structures before and after it. Those could stop at 0.05 eV/Å, so either may be a shelf and no true minimum. It's the highest point of a path of several stages, not all of which DFT followed.", "top_above_the_reactants_eV": {"covered": {"rev-vdW-DF2": 0.71, "r²SCAN+rVV10": 0.76, "optB88-vdW": 0.72, "RPBE": 0.54, "range": "0.22 eV, 32% of their mean size (0.05 eV without RPBE)"}}, "top_above_the_free_molecule_eV": {"covered": {"rev-vdW-DF2": -0.27, "r²SCAN+rVV10": 0.02, "optB88-vdW": -0.51, "RPBE": 2.02, "range": "2.53 eV, 359% of their mean size (0.53 eV without RPBE)", "signs": "differ, but only by RPBE's"}}, "rates": {"about": "By transition-state theory, at kT/h over the highest in free energy of the top and the two sides, with no tunnelling, diffusion or count of equivalent paths. Where two fragments meet, a constant is per site, and is to be multiplied by both coverages. The adsorbate's atoms vibrate harmonically on a rigid slab, with imaginary modes and those under 50 cm⁻¹ raised to that, which understates the entropy of what is loosely bound. They leave out the layer's own vibrations and the entropy of its arrangements. The products apart have no energy here, so no rise to them is counted.", "°C": [200, 300, 400], "forward": {"rev-vdW-DF2_zero_point_change_to_the_top_eV": -0.05, "rev-vdW-DF2_prefactor_over_the_top_at_300_°C_per_s": "2.2e+13", "log10_rate_constant_per_s": {"rev-vdW-DF2": [6.3, 7.6, 8.5], "r²SCAN+rVV10": [5.8, 7.2, 8.1], "optB88-vdW": [6.2, 7.5, 8.4], "RPBE": [8.1, 9.1, 9.7], "range": [2.3, 1.9, 1.6], "range_without_RPBE": [0.5, 0.4, 0.4]}}, "from_the_gas": {"about": "Of an ideal gas that is trapped at every collision, and then either leaves or takes this step, on 15 sites a nm². It assumes a free way to where the path begins, which may be a ready hole in the layer, so the real chance may be orders of magnitude lower.", "collisions_per_site_and_s_at_10_Pa": [5200.0, 4700.0, 4300.0], "log10_chance_per_collision_if_the_way_in_is_free": {"rev-vdW-DF2": [-1.2, -1.6, -1.8], "r²SCAN+rVV10": [-4.3, -4.1, -4.0], "optB88-vdW": [0.0, -0.1, -0.3], "RPBE": [-25.6, -21.7, -19.0], "range": [25.6, 21.6, 18.7], "range_without_RPBE": [4.3, 4.0, 3.7]}}}, "in_rev-vdW-DF2": {"apart": {"Ni(tmeda)Cl2*": "Cl to 1 Al; Cl to 1 Ni"}, "along_the_path": {"before": {"eV_against_the_top_on_the_structures_mesh": -0.11, "parting_Ni1–N6_Å": 1.97, "bonded": "Cl to 1 Al; Cl to 1 Ni"}, "top": {"eV_against_the_top_on_the_structures_mesh": 0.0, "parting_Ni1–N6_Å": 2.0, "bonded": "Cl to 1 Al and 1 Ni; Cl to 1 Ni"}, "after": {"eV_against_the_top_on_the_structures_mesh": -0.93, "parting_Ni1–N6_Å": 3.83, "bonded": "Ni to 2 Al and 2 Ni; Cl to 1 Ni (×2)"}}, "at_the_top": {"bonds_to_the_slab_Å": {"Cl26–Al(s)": [2.48], "Cl26–Ni(s)": [2.58], "Cl27–Ni(s)": [2.37]}, "own_bonds_Å": {"Ni1–N6": 2.0, "C2–N6": 1.48, "N6–C7": 1.48, "N6–C11": 1.49, "C11–C14": 1.53, "C14–N17": 1.46, "N17–C18": 1.45, "N17–C22": 1.46, "Ni1–Cl26": 2.19, "Ni1–Cl27": 2.14}, "bader_charge_e": -0.63, "bader_charges_e": {"Ni1": 0.54, "C2": 0.29, "N6": -0.92, "C7": 0.29, "C11": 0.29, "C14": 0.34, "N17": -0.94, "C18": 0.34, "C22": 0.34, "Cl26": -0.69, "Cl27": -0.6}, "work_function_eV": {"the_layer_alone": 4.02, "with_it": 3.36}, "moment_of_the_cell_μB": 0.82, "wavenumbers_cm-1": "64i 40 42 52 61 74 80 92 106 120 130 137 162 172 201 224 237 258 265 277 281 288 303 324 348 380 430 464 488 523 794 814 871 969 999 1012 1033 1045 1055 1081 1085 1123 1142 1158 1189 1221 1257 1268 1287 1318 1369 1388 1391 1411 1413 1426 1428 1430 1434 1442 1444 1445 1449 1455 1456 2782 2798 2813 2875 2886 2895 2946 2969 2973 2986 3010 3012 3015 3018 3053 3056", "to_the_nearest_spectators_Å": ["Ni1–H(l) 2.34", "Cl26–H(l) 2.49", "Cl27–H(l) 2.56"]}}, "notes": ["Each method takes the free molecule at its own lowest spin, with 0 unpaired electrons in rev-vdW-DF2, but 2 in r²SCAN+rVV10 and 2 in RPBE. On the surface they all began from rev-vdW-DF2's spin, so one that favours another may bind it too weakly, by up to several tenths of an eV.", "The clean face's top is no saddle.", "The two faces' tops are bound in unlike ways, so their difference includes a change of path.", "In RPBE the reactant lies above the free molecule at this structure, so barriers and rates from that state mean little there."], "doubts": ["The barrier to getting through the layer from the gas has no estimate here, and may be what limits this step."], "run_times": ["a search for a fragment's layers with the learned potential PET-MAD (238 atoms): 16,288 s on 16 vCPUs (Intel Xeon).", "anneals by molecular dynamics, and relaxations with a learned potential, and not DFT (175 atoms): 123 s on one shared H100.", "relaxations with a learned potential, and not DFT (175 atoms): 2 s on one shared H100.", "rev-vdW-DF2 relaxation of a slab in our DFT code, 5 runs (175 atoms): 324 to 703 s each on 16 vCPUs (AMD EPYC, Intel Xeon).", "rev-vdW-DF2 single point on a slab in our DFT code, with a search for lower electronic states, 3 runs (175 atoms): 96 to 1,097 s each on 16 vCPUs (AMD EPYC, Intel Xeon).", "a search for a fragment's poses with the learned potential PET-MAD (139 atoms): 612 s on 16 vCPUs (AMD EPYC).", "a search for a step's saddles with the learned potential PET-MAD, 2 runs (139 to 202 atoms): 7,742 to 9,308 s each on 16 vCPUs (Intel Xeon).", "a search for a fragment's poses among spectators with the learned potential PET-MAD (202 atoms): 984 s on 16 vCPUs (AMD EPYC).", "rev-vdW-DF2 search for a saddle and its ends in our DFT code, with the learned potential PET-MAD choosing the steps (202 atoms): 4,500 s on 16 vCPUs (AMD EPYC).", "r²SCAN+rVV10 single point on a slab in our DFT code, with a search for lower electronic states (175 atoms): 665 s on 16 vCPUs (Intel Xeon).", "optB88-vdW single point on a slab in our DFT code, with a search for lower electronic states (175 atoms): 132 s on 16 vCPUs (Intel Xeon).", "RPBE single point on a slab in our DFT code, with a search for lower electronic states (175 atoms): 245 s on 16 vCPUs (Intel Xeon).", "rev-vdW-DF2 single point on a slab in our DFT code, with a search for lower electronic states (202 atoms): 672 s on 32 vCPUs (Intel Xeon).", "r²SCAN+rVV10 single point on a slab in our DFT code, with a search for lower electronic states (202 atoms): 364 s on 32 vCPUs (AMD EPYC).", "optB88-vdW single point on a slab in our DFT code, with a search for lower electronic states (202 atoms): 730 s on 32 vCPUs (Intel Xeon).", "RPBE single point on a slab in our DFT code, with a search for lower electronic states (202 atoms): 195 s on 32 vCPUs (AMD EPYC).", "rev-vdW-DF2 force constants of an adsorbate by finite differences in our DFT code, 5 runs (202 atoms): 1,756 to 5,137 s each on 16 vCPUs (AMD EPYC, Intel Xeon)."]}